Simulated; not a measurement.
{"formula": "K2MnF5", "space_group": "C2/c", "property": "relaxed structure and formation energy", "method": {"name": "r²SCAN+U (U = 1.7 eV on Mn)", "program": "dft", "known_error": "On oxides and halides with a U in our tests, it missed measured formation enthalpies by 0.03 eV per atom and volumes by 1% on average. Its competing phases and elements may have used any of our builds. Put on one zero, their energies agreed within 0.13 meV per atom in nine of ten, but about one magnetic run in fifty ended in another state."}, "notes": ["A learned potential took the relaxation's first steps, and DFT finished it. No distortion of lower symmetry was looked for, except any that an order of spins or orbitals brings, so the crystal may be unstable against one.", "The hull is built from a list of measured and predicted phases of these elements, in the same method. Most of those were relaxed by a learned potential and then loosely by DFT, which in a few left the potential's cell as it was.", "The energies of the metals with a U, and of O₂, F₂ and Cl₂, each have a shift that is fitted to measured formation enthalpies.", "In our tests on fluorides of Cr and Co, the method favoured the metal's higher valence by about 0.2 eV per metal atom, which bears on the energy above the hull.", "A label such as F1 counts that element's sites, in the structure's order.", "The formation energy is relative to bcc K, Mn's fitted energy and F₂'s fitted energy.", "In our tests on five chlorides and bromides, the gap in r²SCAN with a U was up to 1.5 eV too narrow. We have tested no fluoride, whose gap may be several eV too narrow.", "r²SCAN+U can choose the wrong magnetic order, or give one to a crystal that really has none."], "caution": "Some of these results are doubtful; see the notes after them.", "structure": {"cell": {"a": 11.673, "b": 5.738, "c": 8.243, "beta": 110.03}, "sites": [["K", "8f", 0.1638, 0.4608, 0.3318], ["Mn", "4a", 0, 0, 0], ["F", "4e", 0, 0.102, 0.25], ["F", "8f", 0.1177, 0.2333, 0.589], ["F", "8f", 0.1253, 0.2131, 0.0316]], "relaxed_in": "r²SCAN+U (U = 1.7 eV on Mn)", "before_relaxation": {"source": "a calculated one from the Alexandria database", "space_group": "C2/c", "cell": {"a": 11.926, "b": 5.852, "c": 8.339, "beta": 109.98}, "sites": [["K", "8f", 0.1641, 0.463, 0.3314], ["Mn", "4a", 0, 0, 0], ["F", "4e", 0, 0.1021, 0.25], ["F", "8f", 0.1189, 0.2304, 0.5893], ["F", "8f", 0.1238, 0.2151, 0.0303]]}}, "values": {"formation_energy_eV_per_atom": -2.996, "energy_above_hull_meV_per_atom": 0, "band_gap_eV": 2.22, "gap_is_direct": false, "least_direct_gap_eV": 2.24, "density_g_per_cm3": 2.92, "volume_Å3_per_atom": 16.21, "magnetic_order": "antiferromagnetic", "kind_of_order_is_decided_in_this_method": true, "net_moment_μB_per_formula_unit": 0.0, "dimensions_of_bonding": 3, "is_polar": false, "nearest_neighbours_Å": {"Mn–F": 1.85, "K–F": 2.58}, "neighbours": {"K": "7 F at 2.58 to 2.75 Å", "Mn": "6 F (2 at 1.85, 2 at 1.88 and 2 at 2.14 Å) [MnF₆ octahedron, uneven bonds, angles 87 to 93°]", "F1": "2 Mn at 2.14 Å (148° apart) and 2 K at 2.73 Å", "F2": "1 Mn at 1.88 Å and 3 K (1 at 2.58, 1 at 2.65 and 1 at 2.70 Å)", "F3": "1 Mn at 1.85 Å and 3 K (1 at 2.63, 1 at 2.74 and 1 at 2.75 Å)"}, "shortest_distances_of_other_pairs_Å": {"K–K": 3.59, "K–Mn": 3.69}, "lowest_mixture_of_other_formulas": [{"formula": "K3MnF6", "space_group": "P2_1/c", "share_of_atoms": 0.417, "formation_energy_eV_per_atom": -2.991, "structure_is_by_analogy": true}, {"formula": "K4Mn3F12", "space_group": "I4_1/amd", "share_of_atoms": 0.396, "formation_energy_eV_per_atom": -3.007, "structure_is_from": "the Materials Project"}, {"formula": "K2MnF6", "space_group": "P6_3mc", "share_of_atoms": 0.188, "formation_energy_eV_per_atom": -2.936, "structure_is_from": "the Materials Project"}], "energy_above_that_mixture_meV_per_atom": -10}, "measured": ["Measured on K2MnF5 (phase not stated): density 2.985 g/cm³ (298 K)."], "notes_on_the_results": {"notes": ["Through its 6 F, Mn shares corners with 2 Mn (Mn–F–Mn 148°). That count leaves out K.", "Another structure of this formula, one from our own calculations in space group C2, lies 1 meV per atom above the crystal, which counts as a tie, and its volume is about 7% smaller.", "The relaxed crystal is itself among the listed phases, one built by analogy with a form of Li₂MnF₅.", "Occupations of the d shells' natural orbitals, out of 1 for each spin, with U = 1.7 eV on Mn: Mn, majority 1.00 × 2, 0.99 × 2, 0.35 and minority 0.21, 0.13, 0.08, 0.06 × 2.", "The electrons with a U may settle in several states, and this is the lowest that a search found in this cell.", "The band gap is indirect, from the zone-boundary point k = (0.5, 0.5, −0.5) to the zone-boundary point k = (0.5, 0.5, 0). The least direct gap lies at the zone-boundary point k = (0.5, 0.5, −0.5). Here k is in the reciprocal axes of the conventional cell."]}, "run_times": {"relaxation_and_ground_state": ["The learned potential PET-OMat, first guess at the structure, which DFT may not use (16 atoms): 8 s on 4 vCPUs (AMD EPYC).", "r²SCAN+U single point, 9 runs (16 atoms, spin-polarised): from 14 s to 24 s (both of those: 36 k-points) on 4 vCPUs (Intel Xeon), summing to 3.0 min.", "r²SCAN+U single point, 9 runs (spin-polarised): from 6 s (32 atoms, 25 k-points, light settings) to 24 s (16 atoms, 192 k-points) on 16 vCPUs, summing to 2.3 min.", "r²SCAN+U search for the lowest filling of the orbitals, 2 runs (16 atoms, 15 k-points, spin-polarised, light settings): 22 s each on 4 vCPUs (Intel Xeon).", "r²SCAN+U relaxation (16 atoms, 36 k-points, spin-polarised, 6 steps): 8 s on 16 vCPUs (AMD EPYC).", "r²SCAN+U single point with band energies, 3 runs (16 atoms, 192 k-points, spin-polarised): from 28 s (bands at 68 k-points) to 43 s (bands at 160 k-points) on 16 vCPUs (Intel Xeon), summing to 1.7 min.", "Together these used 82 vCPU-minutes."]}}